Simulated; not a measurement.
{"formula": "C5H7CdCl2N3O3", "space_group": "P-1", "property": "band gap under pressure", "method": {"name": "r²SCAN+rVV10, from cells of slightly less and more volume with the shape and atoms relaxed, at 0 K", "program": "dft", "known_error": "In our tests of r²SCAN on nine mostly stiff crystals without moments, the gap's dE/d ln V was on average 1.0 eV from the measured one and its dE/dP 7 meV per GPa, though a soft crystal's error per GPa can be many times that."}, "notes": ["Its molecules, chains or layers are only weakly bound to one another, so the modulus, and any slope per GPa, is rough.", "The remaining notes are on the crystal's structure and ground state.", "The gap in r²SCAN+rVV10 is typically 20 to 30% too narrow, by our tests."], "structure": {"cell": {"a": 6.891, "b": 7.599, "c": 9.967, "alpha": 98.16, "beta": 98.75, "gamma": 110.4}, "sites": [["Cd", "2i", 0.2297, 0.0104, 0.4208], ["C", "2i", 0.1618, 0.9299, 0.1012], ["C", "2i", 0.3099, 0.5438, 0.7732], ["C", "2i", 0.3476, 0.1202, 0.1425], ["C", "2i", 0.4148, 0.6323, 0.6798], ["C", "2i", 0.4497, 0.2105, 0.0417], ["O", "2i", 0.0722, 0.8623, 0.1935], ["O", "2i", 0.1109, 0.8505, 0.9744], ["O", "2i", 0.2155, 0.4689, 0.1038], ["N", "2i", 0.3782, 0.6247, 0.9087], ["N", "2i", 0.3883, 0.1424, 0.9061], ["N", "2i", 0.4181, 0.2007, 0.2755], ["H", "2i", 0.0834, 0.3503, 0.0753], ["H", "2i", 0.1719, 0.4107, 0.7445], ["H", "2i", 0.2181, 0.5409, 0.1927], ["H", "2i", 0.2562, 0.0201, 0.873], ["H", "2i", 0.2975, 0.5599, 0.9829], ["H", "2i", 0.3631, 0.5734, 0.5695], ["H", "2i", 0.4621, 0.209, 0.8359], ["Cl", "2i", -0.0054, 0.2132, 0.4419], ["Cl", "2i", 0.45, 0.7816, 0.3768]], "relaxed_in": "r²SCAN+rVV10", "starting_structure": "a measured one from the Crystallography Open Database"}, "values": {"gap_slope_with_pressure_meV_per_GPa": -119, "gap_slope_with_log_volume_eV": 2.05, "least_direct_gap_slope_with_log_volume_eV": 1.96, "hydrostatic_bulk_modulus_GPa": 17.3}, "ground_state": {"method": "r²SCAN+rVV10", "program": "dft", "energy_above_hull_meV_per_atom": 142, "band_gap_eV": 2.44, "magnetic_order": "none"}, "notes_on_the_results": {"notes": ["With 2% less and more volume (steps of 0.02 in ln V), and the shape and atoms relaxed, the pressure changes by +0.38 and −0.31 GPa, which is a bulk modulus of 17.3 GPa. Each 1% of volume changes a by 0.35%, b by 0.70% and c by 0.13%, and the angles too.", "The r²SCAN+rVV10 gap changes by −42 meV when squeezed and by +39 meV when stretched, so dE/d ln V is 2.05 eV and dE/dP is −118.6 meV per GPa.", "The least direct gap changes by −41 meV when squeezed and by +38 meV when stretched, so its dE/d ln V is 1.96 eV and its dE/dP is −113.8 meV per GPa."]}, "run_times": {"this_property": ["r²SCAN+rVV10 relaxation in a fixed cell, 11 runs (42 atoms, 96 k-points): from 21 s (1 step) to 83 s (7 steps) on 16 vCPUs (AMD EPYC), summing to 11 min.", "r²SCAN+rVV10 single point with band energies, 3 runs (42 atoms, 24 k-points): from 11 s (bands at 52 k-points) to 17 s (bands at 79 k-points) on 16 vCPUs (AMD EPYC), summing to 41 s.", "Together these used 3.0 vCPU-hours."]}}